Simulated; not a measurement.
{"formula": "CuIn2AsTe2", "space_group": "I-4m2", "property": "core-level shift in X-ray photoemission", "of": {"line": "Te 3d", "reference": "NiTe₂, in space group 164"}, "method": {"name": "r²SCAN without spin–orbit coupling, with a core electron taken out of one atom in a supercell of 54 atoms, and the valence electrons relaxed (ΔSCF). Our own script subtracts the reference crystal's result", "program": "VASP 6.6.1, with our DFT code and pydefect 0.10.1 for a charged supercell's images", "known_error": "In our tests on 31 lines of mostly covalent crystals with a gap and no oxygen or halogen, it missed the measured shifts by 0.3 eV on average, usually too high, and by about 0.9 in diamond, AlN and ZnS, while in ionic oxides most shifts were about 1 eV too high."}, "notes": ["The hole leaves the supercell charged. The screening part includes a correction of +0.13 eV for its periodic images, with the electrons' permittivity of 13.5 to 14.0 that our DFT code gives in r²SCAN.", "Counted from the valence band's top, as the known error's measurements of such crystals are too, a shift tells as much of that top as of the atom's charge. Counted from the Fermi level, as most spectra are, the line would lie higher by up to that top's real distance from the conduction band. The top is r²SCAN's, whose error differs between kinds of state, so a small shift between two crystals with unlike tops may be the functional's.", "If the valence band's top is mainly of the p states of Te, spin–orbit coupling would raise it, and the shift with it, by tenths of an eV.", "A positive shift is a higher binding energy than the reference's. The initial-state part is from the level's depth in the ground state, and the screening part is positive where the hole is screened less well than in the reference. Satellites, vibrations and surfaces are left out.", "The level's depth is from the crystal's own cell, and the screening part from two runs of the supercell with the same settings, with the hole and without. There the hole's atom is a species of its own, and the others may have softer PAW files.", "The reference was calculated at its measured structure.", "The remaining notes are on the crystal's structure and ground state.", "r²SCAN+rVV10 puts Cu's and Ag's filled d levels too high, so such a compound's gap is typically 0.6 to 1.1 eV too narrow, and can close.", "With spin–orbit coupling a gap in r²SCAN+rVV10 is usually too narrow, so it needn't be nearer the real one than the gap without."], "caution": "Some of these results are doubtful; see the notes after them.", "structure": {"cell": {"a": 4.356, "c": 18.507}, "sites": [["Cu", "2a", 0, 0, 0], ["In", "4e", 0, 0, 0.3309], ["As", "2c", 0, 0.5, 0.25], ["Te", "4f", 0, 0.5, 0.5735]], "relaxed_in": "r²SCAN+rVV10", "starting_structure": "a calculated one, made by putting other elements into a structure from the Materials Project or the Crystallography Open Database and relaxing it with the learned potential PET-OMat"}, "values": {"binding_energy_from_the_valence_band_top_eV": 572.84, "binding_energy_shift_eV": 0.22, "initial_state_part_eV": -0.6, "screening_part_eV": 0.82, "counted_from": "the valence band's top", "reference_counted_from": "the Fermi level"}, "ground_state": {"method": "r²SCAN+rVV10", "program": "our DFT code", "energy_above_hull_meV_per_atom": 2, "magnetic_order": "none"}, "notes_on_the_results": {"notes": ["In r²SCAN, whose gaps are usually too narrow, the hole pulls an empty level down to the valence band, and 0.1 electrons fall into it. That makes the energy less sure than usual. If a real hole does so too, its line has satellites, and this is the energy of its best screened part."]}, "run_times": {"this_property": ["Our DFT code, r²SCAN DFPT permittivity and Born charges with their ground state (6 atoms, 243 k-points, 6,561-point k-mesh for the density and further k-points of its own for the field's response): 40 s on 16 vCPUs (AMD EPYC).", "pydefect, image-charge correction: 2 s on 4 vCPUs (AMD EPYC).", "Its runs, timed or not, include those on its reference."]}}